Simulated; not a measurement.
{"formula": "BaPt", "space_group": "P6_3/mmc", "property": "Seebeck coefficient against doping and temperature", "of": {"carriers": "electrons"}, "method": {"name": "Boltzmann equation at a constant relaxation time, on HSE06's bands with spin–orbit coupling, as our own script fitted them to its levels and r²SCAN's", "program": "The DFT code and BoltzTraP2 26.3.1", "known_error": "In our tests on five undoped semimetals at 300 K, it had the wrong sign in two, and missed the measured coefficients by 8 to 79 μV/K, while it gave another, Fe₂VAl, a false gap of about 1 eV. In later tests with the DFT code on ScAs and WSi₂, whose bands overlap by over 1 eV, it had the right signs, and missed their small coefficients by up to 7 μV/K. Our only test on a doped crystal whose bands overlap by over 0.1 eV in r²SCAN was Cu₃SbSe₄, which is really a semiconductor, and there it missed measured coefficients by up to 370 μV/K."}, "notes": ["Each mass is that of one parabolic band with as many electrons and the same conductivity or Seebeck coefficient. Those are of the electrons alone, and count the undoped crystal's own among them.", "The values without an axis are for grains of all orientations side by side.", "While one sign of carrier conducts, the coefficient depends on how the relaxation time changes with energy, and not on its length. The second set of values has scattering in proportion to the density of states, which in doped crystals missed measurements by more, nearly always falling short, and sometimes had the wrong sign. Among undoped semimetals it had the measured sign in CoSi, NbP, NbAs, TaAs and ScAs, but on r²SCAN's bands not in Fe₂VAl.", "Doping only moves the Fermi level in the static crystal's bands, which is crude at 10²¹ per cm³. Phonon drag and polarons are left out, and whether the crystal can be so doped or so heated isn't calculated."], "caution": "Some of these results are doubtful; see the notes after them.", "values": {"net_doping_per_cm3": [1e+18, 1e+19, 1e+20, 1e+21], "seebeck_coefficient_microvolt_per_K": {"300 K": [-16, -17, -19, -25], "600 K": [-23, -23, -27, -46], "900 K": [-21, -22, -27, -53]}, "seebeck_coefficient_with_scattering_by_density_of_states_microvolt_per_K": {"300 K": [-6, -6, -7, 3], "600 K": [3, 3, 1, 0], "900 K": [9, 9, 7, -2]}, "seebeck_coefficient_by_axis_microvolt_per_K": {"a": {"300 K": [-23, -23, -22, -12], "600 K": [-32, -32, -32, -23], "900 K": [-30, -30, -31, -29]}, "c": {"300 K": [-4, -4, -13, -46], "600 K": [-9, -10, -19, -77], "900 K": [-10, -11, -21, -82]}}, "conductivity_over_relaxation_time_1e18_per_ohm_m_s": {"300 K": [92, 92, 95, 130], "600 K": [99, 100, 100, 140], "900 K": [110, 110, 110, 140]}, "conductivity_over_relaxation_time_by_axis_1e18_per_ohm_m_s": {"a": {"300 K": [91, 91, 95, 120], "600 K": [91, 91, 94, 120], "900 K": [93, 94, 95, 110]}, "c": {"300 K": [93, 93, 95, 160], "600 K": [120, 120, 120, 170], "900 K": [150, 150, 150, 190]}}, "undoped_seebeck_coefficient_microvolt_per_K": {"300 K": -16, "600 K": -23, "900 K": -21}, "undoped_seebeck_coefficient_with_scattering_by_density_of_states_microvolt_per_K": {"300 K": -6, "600 K": 3, "900 K": 9}, "undoped_seebeck_coefficient_by_axis_microvolt_per_K": {"a": {"300 K": -23, "600 K": -32, "900 K": -30}, "c": {"300 K": -3, "600 K": -8, "900 K": -10}}, "undoped_conductivity_over_relaxation_time_1e18_per_ohm_m_s": {"300 K": 92, "600 K": 99, "900 K": 110}, "undoped_conductivity_over_relaxation_time_by_axis_1e18_per_ohm_m_s": {"a": {"300 K": 91, "600 K": 91, "900 K": 93}, "c": {"300 K": 93, "600 K": 120, "900 K": 150}}, "undoped_carriers_of_each_sign_per_cm3": {"300 K": 4.4e+20, "600 K": 5e+20, "900 K": 6.1e+20}, "fermi_level_above_the_conduction_band_bottom_eV": {"300 K": [0.12, 0.12, 0.13, 0.24], "600 K": [0.11, 0.11, 0.13, 0.23], "900 K": [0.1, 0.11, 0.12, 0.22]}, "conductivity_mass_in_electron_masses": {"300 K": [0.29, 0.29, 0.3, 0.33], "600 K": [0.31, 0.31, 0.31, 0.35], "900 K": [0.34, 0.34, 0.34, 0.37]}, "seebeck_mass_in_electron_masses": {"300 K": [1.4, 1.4, 1.4, 1.6], "600 K": [1.5, 1.5, 1.5, 1.6], "900 K": [1.6, 1.6, 1.6, 1.6]}, "highest_power_factor_over_relaxation_time_1e10_W_per_m_K2_s": {"300 K": 8.5, "600 K": 29, "900 K": 40}, "doping_at_that_power_factor_per_cm3": {"300 K": 1e+21, "600 K": 1e+21, "900 K": 1e+21}, "seebeck_coefficient_at_that_power_factor_microvolt_per_K": {"300 K": -25, "600 K": -46, "900 K": -53}, "overlap_of_these_bands_eV": 0.64}, "structure": {"cell": {"a": 5.082, "c": 5.452}, "sites": [["Ba", "2c", "1/3", "2/3", 0.25], ["Pt", "2a", 0, 0, 0]], "relaxed_in": "r²SCAN", "starting_structure": "a measured one from the Crystallography Open Database"}, "ground_state": {"method": "r²SCAN", "program": "dft", "energy_above_hull_meV_per_atom": 0, "magnetic_order": "none"}, "notes_on_the_results": {"notes": ["The bands are r²SCAN's, corrected by a fit to HSE06's own levels at 55 k-points. Near the edges the fit misses a point that is left out of it by about 6 meV, on average.", "The bands have an overlap of 0.64 eV, against an overlap of 0.65 eV in r²SCAN with spin–orbit coupling. A narrow gap or an overlap can change much with the method, and these results with it.", "Within 0.3 eV of their bottom, the conduction bands have minima at a point near k = (0.18, 0.08, 0) (one valley). Here k is in the reciprocal axes of the conventional cell. Valleys with a barrier of under 15 meV between them count as one.", "BoltzTraP2 interpolated the bands from 693 k-points that symmetry leaves distinct, and misses further points in and around the overlap by about 5 meV.", "If the real crystal has a gap, even HSE06 may leave it too narrow or closed, since the structure was relaxed without one, which can move the bonds that set it.", "The undoped crystal's own electrons and holes change the coefficient by 10 μV/K or more up to 10²¹ per cm³ at 300 K, up to 10²¹ at 600 K and up to 10²¹ at 900 K, and the second set's often at heavier doping and lower temperature too. Those values hang on the overlap, and on giving electrons and holes the same relaxation time.", "The undoped values hang on the overlap, and the coefficient above all on the assumption that electrons and holes have the same relaxation time. At 600 and 900 K the two sets disagree even in its sign, so the bands alone don't settle it.", "The highest power factor is sought among the dopings of 10¹⁷ to 10²¹ per cm³ that give the coefficient the carriers' own sign, and leave the Fermi level within 0.5 eV of the overlap. At 300, 600 and 900 K it is still rising at one of those limits. At 300, 600 and 900 K its coefficient is under 100 μV/K in size, so the carriers' own conduction of heat would leave a poor thermoelectric.", "The remaining notes are on the crystal's structure and ground state.", "Learned potentials relaxed some other structures of this formula and put them higher, and DFT didn't calculate them, so one may still be lower."]}, "run_times": {"this_property": ["r²SCAN+SOC single point with band energies, 7 runs (4 atoms, 8×8×8 k-mesh): from 11 s (bands at 40 k-points) to 18 s (bands at 132 k-points) on 16 vCPUs (AMD EPYC), summing to 1.7 min.", "r²SCAN+SOC single point with band energies, 3 runs (4 atoms, 8×8×8 k-mesh): from 15 s (bands at 4 k-points) to 16 s (bands at 13 k-points) on 4 vCPUs (AMD EPYC), summing to 47 s.", "Gaussian-process model of a hybrid's correction to the bands, 3 runs: 2 to 3 s each on 4 vCPUs (AMD EPYC), summing to 7 s.", "HSE06+SOC single point with band energies, 2 runs (4 atoms, 4×4×4 k-mesh, light settings): 43 s (bands at 19 k-points) and 56 s (bands at 24 k-points) on 16 vCPUs (AMD EPYC).", "BoltzTraP2, band interpolation and Boltzmann transport (4 atoms, 5 bands, 693 irreducible k-points): 37 s on 4 vCPUs (AMD EPYC).", "BoltzTraP2, band interpolation and search for valleys (4 atoms, 5 bands, 693 irreducible k-points): 33 s on 4 vCPUs (AMD EPYC).", "Together these used 62 vCPU-minutes."]}}